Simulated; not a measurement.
{"formula": "SrZrSi2O7", "space_group": "C2", "property": "relaxed structure and formation energy", "method": {"name": "r²SCAN", "program": "dft", "known_error": "On oxides and halides in our tests, it missed measured formation enthalpies by 0.07 eV per atom and volumes by 1% on average. Its competing phases and elements may have used one too. Put on one zero, their energies agreed within 0.13 meV per atom in nine of ten, but about one magnetic run in fifty ended in another state."}, "notes": ["A learned potential took the relaxation's first steps, and DFT finished it. No distortion of lower symmetry was looked for, except any that an order of spins or orbitals brings, so the crystal may be unstable against one.", "The hull is built from a list of measured and predicted phases of these elements, in the same method. Most of those were relaxed by a learned potential and then loosely by DFT, which in a few left the potential's cell as it was.", "In our tests the cohesive energies of 22 transition metals missed by 0.4 eV per atom on average, and a compound carries its elements' errors in proportion.", "A label such as O1 counts that element's sites, in the structure's order.", "The gap in r²SCAN is typically 20 to 30% too narrow, by our tests."], "values": {"formation_energy_eV_per_atom": -3.323, "energy_above_hull_meV_per_atom": 30, "cohesive_energy_eV_per_atom": 6.66, "band_gap_eV": 5.26, "gap_is_direct": false, "least_direct_gap_eV": 5.36, "density_g_per_cm3": 4.06, "volume_Å3_per_atom": 12.92, "magnetic_order": "none", "dimensions_of_bonding": 3, "is_polar": true, "nearest_neighbours_Å": {"Si–O": 1.61, "Zr–O": 2.06, "Sr–O": 2.4}, "neighbours": {"Sr": "8 O (4 at 2.40 to 2.42 and 4 at 2.79 to 2.99 Å)", "Zr": "6 O (2 at 2.06, 2 at 2.10 and 2 at 2.17 Å) [ZrO₆ octahedron, angles 82 to 106°]", "Si": "4 O (1 at 1.61, 2 at 1.63 and 1 at 1.67 Å) [SiO₄ tetrahedron, angles 104 to 116°]", "O1": "2 Si at 1.67 Å (141° apart) and 2 Sr at 2.99 Å", "O2 and O4": "1 Si at 1.61 to 1.63 Å, 1 Zr at 2.06 to 2.17 Å and 1 Sr at 2.40 to 2.42 Å", "O3": "1 Si at 1.63 Å, 1 Zr at 2.10 Å (Si–O–Zr 153°) and 1 Sr at 2.79 Å"}, "shortest_distances_of_other_pairs_Å": {"Si–Si": 3.15, "Sr–Si": 3.31, "Zr–Si": 3.45, "Sr–Zr": 3.51}, "lowest_mixture_of_other_formulas": [{"formula": "ZrSiO4", "space_group": "I4_1/amd", "share_of_atoms": 0.545, "formation_energy_eV_per_atom": -3.422, "structure_is_from": "the Materials Project"}, {"formula": "SrSiO3", "space_group": "C2/c", "share_of_atoms": 0.455, "formation_energy_eV_per_atom": -3.271, "structure_is_from": "the Materials Project"}], "energy_above_that_mixture_meV_per_atom": 30}, "measured": ["Measured on SrZrSi2O7 (P21/c): volume 13.28 Å³/atom (295 K, diffraction)."], "structure": {"cell": {"a": 7.035, "b": 8.757, "c": 4.685, "beta": 100.1}, "sites": [["Sr", "2a", 0, 0, 0], ["Zr", "2a", 0, 0.5996, 0], ["Si", "4c", 0.2095, 0.2761, 0.4257], ["O", "2b", 0, 0.2129, 0.5], ["O", "4c", 0.1364, 0.7808, 0.277], ["O", "4c", 0.1757, 0.4363, 0.2463], ["O", "4c", 0.223, 0.644, 0.7803]], "relaxed_in": "r²SCAN", "before_relaxation": {"source": "a calculated one from the Alexandria database", "space_group": "C2", "cell": {"a": 7.092, "b": 8.888, "c": 4.739, "beta": 100.33}, "sites": [["Sr", "2a", 0, 0, 0], ["Zr", "2a", 0, 0.6025, 0], ["Si", "4c", 0.2087, 0.2791, 0.423], ["O", "2b", 0, 0.2164, 0.5], ["O", "4c", 0.1352, 0.783, 0.2806], ["O", "4c", 0.175, 0.4392, 0.2463], ["O", "4c", 0.2262, 0.6481, 0.7854]]}}, "notes_on_the_results": {"notes": ["Through its 8 O, Sr shares edges with 3 Zr and 2 Si, and corners with 2 Sr and 6 Si. Through its 6 O, Zr shares edges with 3 Sr, and corners with 6 Si. Through its 4 O, Si shares an edge with 1 Sr, and corners with 3 Sr, 3 Zr and 1 Si (Si–O–Si 141°).", "The formation energy is relative to fcc Sr (ferromagnetic in r²SCAN, unlike the real metal; the moments lower that metal by about 8 meV per Sr atom), ω-Zr (lower in r²SCAN than its usual form), diamond Si and O₂ molecules.", "Another structure of this formula, a measured one (COD 2009819) in space group P2_1/c, lies 21 meV per atom below the crystal. That structure has a formation energy of −3.345 eV per atom and 13.4 Å³ per atom, and is listed with 44 atoms in its primitive cell. On its own mesh of k-points, that structure's gap is 5.5 eV in r²SCAN.", "No moments survive from a start with parallel spins.", "The band gap is indirect, from Γ to the zone-boundary point k = (0, 1, 0). The least direct gap lies at Γ. Here k is in the reciprocal axes of the conventional cell."]}, "run_times": {"relaxation_and_ground_state": ["The learned potential PET-MAD, first guess at the structure, which DFT may not use (11 atoms): 20 s on 4 vCPUs (AMD EPYC).", "r²SCAN single point, 2 runs (11 atoms): 18 s (75 k-points, spin-polarised) and 19 s (288 k-points) on 4 vCPUs (AMD EPYC).", "r²SCAN relaxation (11 atoms, 75 k-points, 5 steps): 15 s on 4 vCPUs (AMD EPYC).", "r²SCAN single point with band energies, 2 runs (11 atoms, 75 k-points): 9 s (bands at 16 k-points) and 22 s (bands at 114 k-points) on 4 vCPUs (AMD EPYC).", "Together these used 6.9 vCPU-minutes."]}}